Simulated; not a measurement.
{"formula": "CoMnTe", "space_group": "Cmcm", "property": "band gap", "method": {"name": "HSE06, without phonons or spin–orbit coupling", "program": "dft", "known_error": "In our tests HSE06 left no gap in two magnets that are measured to have one of about 1 eV or more."}, "notes": ["The calculation keeps the crystal's symmetry, so it could miss a gap that needs orbitals or charges to order, or atoms to pair.", "The remaining notes are on the crystal's structure and ground state.", "r²SCAN+rVV10 can give a metal moments that are too large, or that the real one lacks, and can choose the wrong order.", "r²SCAN's large moments on Mn made several metals' volumes over 5% too large in our tests."], "caution": "Some of these results are doubtful; see the notes after them.", "structure": {"cell": {"a": 3.492, "b": 17.252, "c": 3.789}, "sites": [["Co", "4c", 0, 0.048, 0.25], ["Mn", "4c", 0, 0.4442, 0.25], ["Te", "4c", 0, 0.6616, 0.25]], "relaxed_in": "r²SCAN+rVV10", "starting_structure": "a calculated one from the Alexandria database"}, "values": {"band_gap_eV": 0.0}, "ground_state": {"method": "r²SCAN+rVV10", "program": "dft", "energy_above_hull_meV_per_atom": 305, "band_gap_eV": 0.0, "band_gap_with_spin_orbit_eV": 0.0, "magnetic_order": "antiferromagnetic", "kind_of_order_is_decided_in_this_method": false}, "notes_on_the_results": {"notes": ["HSE06's state is the lower of two that were found with the d or f orbitals filled differently, by 4 meV per atom.", "The remaining notes are on the crystal's structure and ground state.", "Started from a learned potential's guess instead, DFT relaxes the crystal into another form, with space group Cmcm and 19.49 Å³ per atom, which is 38 meV per atom lower.", "Another structure of this formula, one from the Materials Project in space group F-43m, lies 90 meV per atom below the crystal."]}, "run_times": {"this_property": ["HSE06 single point with band energies (12 atoms, 96 k-points, bands at 6 k-points, spin-polarised): 2.7 min on 16 vCPUs (Intel Xeon).", "HSE06 single point with band energies (12 atoms, 96 k-points, bands at 6 k-points, spin-polarised): 4.5 min on 32 vCPUs (Intel Xeon).", "PBEsol+U single point, 2 runs (12 atoms, 18 k-points, spin-polarised): 12 to 17 s each on 4 vCPUs (Intel Xeon).", "PBEsol+U search for the lowest filling of the orbitals (12 atoms, 18 k-points, spin-polarised, light settings): 5.7 min on 4 vCPUs (Intel Xeon).", "Together these used 3.5 vCPU-hours."]}}